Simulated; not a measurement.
{"formula": "Nd2Zr2O7", "space_group": "Fd-3m", "property": "sound speeds, the Debye temperature, and rough estimates of the thermal conductivity", "method": {"name": "Christoffel's equation for sound, starting from the crystal as relaxed in vdW-DF3-opt2", "program": "VASP 6.6.1", "run_in": "vdW-DF3-opt2", "by_quantity": ["Debye temperature, longitudinal speed of sound, transverse speed of sound: vdW-DF3-opt2, from the elastic constants"], "in_general": "The elastic constants, from strained cells in the ground state's own method, give the speeds and the Debye temperature. Cahill's model gives the conductivity of a glass, and Slack's formula a rough one for the crystal, with no scattering calculated and the anharmonicity guessed from Poisson's ratio. In our test on 51 measured crystals, with r²SCAN's elastic constants, Slack's was typically off by a factor of 2.6, either way. The ground state's own program gives the stresses. Our own scripts fit the elastic constants to them, and apply the published formulas.", "caveats": ["Our PAW files hold the 4f electrons of Nd in the core, as those of a trivalent ion, so its 4f moments and levels are left out unless a method treats that shell by name."]}, "structure": {"origin_choice": 2, "cell": {"a": 10.693}, "sites": [["Nd", "16c", 0, 0, 0], ["Zr", "16d", 0.5, 0.5, 0.5], ["O", "8a", 0.125, 0.125, 0.125], ["O", "48f", 0.415, 0.125, 0.125]], "relaxed_in": "vdW-DF3-opt2", "starting_structure": "a measured one from the Crystallography Open Database"}, "values": {"longitudinal_sound_speed_of_a_polycrystal_in_km/s": 6.77, "shear_sound_speed_of_a_polycrystal_in_km/s": 3.78, "Debye_mean_of_the_sound_speeds_in_km/s": 4.21, "highest_sound_speed_in_any_direction_in_km/s": 6.8, "lowest_sound_speed_in_any_direction_in_km/s": 3.74, "acoustic_impedance_of_a_polycrystal_in_MRayl": 42.9, "Debye_temperature_from_the_elastic_constants_in_K": 522, "least_lattice_thermal_conductivity_at_300_K_by_Cahill's_model_in_W/(m_K)": 1.14, "lattice_thermal_conductivity_at_300_K_by_Slack's_formula_in_W/(m_K)": 9.3}, "notes_on_the_results": {"notes": ["Sound, from the elastic constants by VASP's vdW-DF3-opt2: in a polycrystal 6.77 km/s lengthwise and 3.78 in shear, from a bulk modulus of 170 GPa, a shear modulus of 90.7 GPa and a density of 6.33 g/cm³. Its acoustic impedance is 42.9 MRayl.", "The three waves' speeds in km/s are 6.74, 3.81 and 3.81 along a. Over all directions they range from 3.74 to 6.80.", "Debye temperature: 522 K, from a mean speed of 4.21 km/s, which is over the single crystal's directions and weights the slowest waves most.", "Cahill's model gives 1.14 W/(m K) at 300 K for the conductivity that its lattice would have as a glass, which is roughly the least that it could have.", "Slack's formula gives 9.3 W/(m K) at 300 K, for 22 atoms in the primitive cell and a Grüneisen parameter of 1.62, which is only guessed from Poisson's ratio, 0.27. No scattering of phonons was calculated."]}, "run_times": {"this_calculation": ["The learned potential PET-OMat, finite-difference Hessian to precondition DFT's relaxation, 2 runs (22 atoms): 11 to 14 s each on 4 vCPUs (AMD EPYC).", "VASP, vdW-DF3-opt2 relaxation in a fixed cell for the elastic constants, 2 runs (22 atoms, 4×4×4 k-mesh, 2 steps): 4.8 to 4.9 min each on 32 vCPUs.", "Together these used 5.2 vCPU-hours."]}}